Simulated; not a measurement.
{"formula": "Mg3Pt2", "space_group": "C2/m", "property": "plasma frequency and Fermi velocity", "method": {"name": "r²SCAN", "program": "The DFT code and BoltzTraP2 26.3.1", "known_error": "In our tests on 28 metals, its plasma frequencies missed the measured ones by 13% in the median and were mostly too high, most of all in the magnets Fe and FeSn, at 1.7 and 2.6 times the measured."}, "notes": ["BoltzTraP2 interpolated the bands from 1014 irreducible k-points. The sums over the Fermi surface are at 300 K, without spin–orbit coupling. The plasma frequency is Drude's, unscreened. All electrons are taken to have one mean free path λ, which isn't calculated. Correlations that make electrons heavier are left out."], "caution": "The crystal's structure or ground state is in some doubt; see the notes after the results.", "structure": {"cell": {"a": 13.798, "b": 4.436, "c": 5.553, "beta": 107.58}, "sites": [["Mg", "2a", 0, 0, 0], ["Mg", "2c", 0, 0, 0.5], ["Mg", "4i", 0.2084, 0, 0.3138], ["Mg", "4i", 0.3915, 0, 0.1172], ["Pt", "4i", 0.198, 0, 0.8028], ["Pt", "4i", 0.4052, 0, 0.6314]], "relaxed_in": "r²SCAN", "starting_structure": "a calculated one from the Alexandria database"}, "values": {"plasma_frequency_eV": 5.5, "rms_fermi_velocity_1e5_m_per_s": 7.92, "resistivity_times_mean_free_path_1e-16_ohm_m2": 13.6, "lowest_plasma_frequency_eV": 5.19, "highest_plasma_frequency_eV": 5.72, "resistivity_times_mean_free_path_along_best_axis_1e-16_ohm_m2": 12.8, "resistivity_times_mean_free_path_along_worst_axis_1e-16_ohm_m2": 14.9}, "ground_state": {"method": "r²SCAN", "program": "dft", "energy_above_hull_meV_per_atom": 54, "magnetic_order": "none"}, "notes_on_the_results": {"notes": ["The plasma frequency is 5.72 eV along b, 5.55 at 33° from the normal to the ab plane and 5.19 at 14° from [10−1], with a root mean square of 5.50. On their own k-mesh, these sums have 0.30 states per eV and atom at the Fermi level.", "The resistivity times λ is 12.8 × 10⁻¹⁶ Ω m² along b, 13.3 at 31° from [101] and 14.9 at 17° from [10−1], with a harmonic mean of 13.6.", "The remaining notes are on the crystal's structure and ground state.", "The crystal lies 54 meV per atom above another structure of this formula, one from our own calculations in space group C2/c."]}, "run_times": {"this_property": ["r²SCAN single point with band energies, 5 runs (10 atoms, 315 k-points): from 9 s (bands at 403 k-points) to 19 s (bands at 1,014 k-points) on 16 vCPUs (AMD EPYC), summing to 68 s.", "BoltzTraP2, band interpolation and Boltzmann transport, 3 runs (10 atoms, 4 bands): from 8 s (137 irreducible k-points) to 13 s (1,014 irreducible k-points) on 4 vCPUs (Intel Xeon), summing to 30 s.", "Together these used 20 vCPU-minutes."]}}